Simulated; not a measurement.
{"fragment": "I", "formula": "I", "covered_by": "I*, 14 in the cell, or 8.8 a nm²", "face": "MnP-type RhSi(011)", "about": "Part of a network of reactions for the thermal atomic layer deposition of RhSi on itself. The slab was cut from the crystal at rev-vdW-DF2's lattice (a = 5.570, b = 3.107, c = 6.393 Å), and is 7.0 Å thick, with its lowest 50% of atoms held and Si outermost. In rev-vdW-DF2 it had the lowest surface energy of 38 endings of 9 low-index faces that aren't polar, each in its smallest cell, at chemical potentials midway between those of the film's equilibria with its two neighbouring solids. In rev-vdW-DF2's tests of this slab with Cl, CO and an adatom, a finer k-mesh than the energies' moved an energy of adsorption by up to 0.02 eV (1.2%), and more held layers by 0.05 eV (3.8%), where the percentages are of those energies' mean size. The film is taken to be this form of the crystal, though it may grow in another, or be amorphous.", "method": "Plane-wave PAW DFT in our DFT code. rev-vdW-DF2 made the structures and vibrations, from starts that learned potentials proposed, and r²SCAN+rVV10, optB88-vdW and RPBE are single points on those structures. optB88-vdW is close kin to rev-vdW-DF2, so their agreement shows little. RPBE has no dispersion, so it binds large fragments too weakly, to the slab and to each other. A star marks what is adsorbed. Energies are electronic, with no zero-point energy unless they say so. PET-MAD ran with D3 dispersion. The slab is Rh48Si48, with its lowest 48 atoms held, in a cell of 1.58 nm² by 22.5 Å, with a dipole correction. Its k-mesh is 2×2 shifted for structures and 2×2 shifted for energies, which are extrapolated from a Gaussian smearing of 0.2 eV. Each energy had a search for lower electronic states. rev-vdW-DF2's also tested for a magnet, and the other methods have spin only where it found one. In a bond or a structure the slab's atoms are marked (s) and the layer's (l), and z is from the slab's highest atom under the layer alone. Atoms count as bonded within 1.22 times the sum of their covalent radii plus 0.1 Å, and hollows of different stacking aren't told apart. Wavenumbers are with the slab held still, so by the reduced mass the stretch of a bond to one of its atoms is too low, by up to about half where that atom is much the lighter. The layer is held still too, so the stretch of a heavy atom's bond to one of its light atoms can be several times too low. The layer's copies are spectators, and whatever the equation names is added to them. Every structure has that same count, which stay whole on the slab but are arranged anew, and its energy is taken against the layer alone, as its own search arranged it, which needn't be the lowest way. What is added can squeeze the spectators into the rest of a small cell, which can cost more than on a wide face at this coverage. Only a metal atom that is added, bare or in a complex, may bond to spectators, and not if one of its ligands is their like. Any other bond to one counts as another species, and so as another step. Whether such a layer would form, or last at a process's temperature, isn't tested here.", "the_layer_alone_in_rev-vdW-DF2": {"copies_by_their_bonds": {"I to 1 Si": 7, "I to 2 Rh": 5, "I to 2 Rh and 1 Si": 2}}, "known_errors": ["Against 9 binding energies of H, O and small molecules on Ru, Rh and Ir, derived from measurements, the mean absolute error was 0.33 eV (29% of the mean size) in rev-vdW-DF2, 0.49 (43%) in r²SCAN+rVV10, 0.33 (29%) in optB88-vdW and 0.29 (25%) in RPBE. In rev-vdW-DF2, all of them were too strong. RPBE's error is mostly that of NH₃ and two alkanes, which it binds too weakly or not at all. In rev-vdW-DF2, 7 differences between them of over 0.2 eV (0.61 on average) were 25% off, and 100% had the right sign. So rev-vdW-DF2 missed our pass mark (0.2 eV and 25%, with differences under 50% off and 85% right in sign). Trends between faces are barely tested. No measured case had a halogen, a precursor or a large ligand, or was on Mo or a compound.", "That check is of clean faces. Among spectators only two values were checked, water's binding among O on Ru and CO's barrier to burning among O on Rh (with 0.44 of a layer, against the measured 0.5), and the mean absolute error was 0.18 eV (20% of the mean size) in rev-vdW-DF2, 0.33 (37%) in r²SCAN+rVV10, 0.18 (21%) in optB88-vdW and 0.27 (30%) in RPBE. These are too few for a pass.", "A lower arrangement may exist. A fragment that is no step's reactant has seldom had such a start.", "Of 161 random states and tops on covered faces, a search twice as long from another seed found one lower by over 0.1 eV for 29 (18%), by 1.12 eV at most, and only a higher one for 25. It found one for 1 of the 2 that had none.", "In 14 random cases with no spin in the narrower cells, VASP's r²SCAN+rVV10 gave the saddles' heights over their two ends within 0.008 eV of this program's on average (1.0% of their mean size), and 0.04 eV at worst."], "search": "The learned potential PET-MAD relaxed 64 starts, and then 32 changes to the lowest. Some were set aside, as two spectators came within bonding distance (12 starts); it bonded to a spectator (10 starts). Another learned potential relaxed the lowest again. DFT relaxed 5 of the proposed structures.", "reaction": "I(g) → I*", "its_energy_eV": {"covered": {"rev-vdW-DF2": -1.19, "r²SCAN+rVV10": -0.9, "optB88-vdW": -1.04, "RPBE": -0.01, "range": "1.18 eV, 150% of their mean size (0.29 eV without RPBE)", "signs": "too near zero to tell"}, "clean": {"rev-vdW-DF2": -2.57, "r²SCAN+rVV10": -2.59, "optB88-vdW": -2.54, "RPBE": -1.91}}, "rise_from_the_clean_face_eV": {"rev-vdW-DF2": 1.38, "r²SCAN+rVV10": 1.69, "optB88-vdW": 1.5, "RPBE": 1.9, "range": "0.52 eV, 32% of their mean size (0.31 eV without RPBE)", "signs": "agree"}, "in_rev-vdW-DF2": {"bonded": "I to 1 Si", "bonded_on_the_clean_face": "I to 2 Rh and 1 Si", "bonds_to_the_slab_Å": {"I1–Si(s)": [2.68]}, "bader_charge_e": -0.34, "work_function_eV": {"the_layer_alone": 5.01, "with_it": 4.99}, "to_the_nearest_spectators_Å": ["I1–I(l) 3.40", "I1–I(l) 3.48", "I1–I(l) 3.70"], "structure_Å": "I1 0.00 0.00 2.66; Si(s) 0.13 -0.27 -0.01; I(l) 3.13 -0.14 1.34; I(l) -1.68 2.71 1.27; I(l) -3.43 -0.33 1.31"}, "run_times": ["a search for a fragment's layers with the learned potential PET-MAD (116 atoms): 2,621 s on 16 vCPUs (AMD EPYC).", "anneals by molecular dynamics, and relaxations with a learned potential, and not DFT (110 atoms): 103 s on one shared H100.", "relaxations with a learned potential, and not DFT, 2 runs (110 to 111 atoms): 1 s each on one shared H100.", "rev-vdW-DF2 relaxation of a slab in our DFT code, 10 runs (110 to 111 atoms): 75 to 324 s each on 16 vCPUs (AMD EPYC, Intel Xeon).", "rev-vdW-DF2 single point on a slab in our DFT code, with a search for lower electronic states, 4 runs (110 to 111 atoms): 43 to 429 s each on 16 vCPUs (AMD EPYC).", "a search for a fragment's poses with the learned potential PET-MAD (97 atoms): 82 s on 16 vCPUs (Intel Xeon).", "a search for a fragment's poses among spectators with the learned potential PET-MAD (111 atoms): 302 s on 16 vCPUs (AMD EPYC).", "r²SCAN+rVV10 single point on a slab in our DFT code, with a search for lower electronic states, 2 runs (110 to 111 atoms): 281 to 366 s each on 16 vCPUs (AMD EPYC, Intel Xeon).", "optB88-vdW single point on a slab in our DFT code, with a search for lower electronic states, 2 runs (110 to 111 atoms): 34 to 69 s each on 16 vCPUs (AMD EPYC).", "RPBE single point on a slab in our DFT code, with a search for lower electronic states, 2 runs (110 to 111 atoms): 26 to 44 s each on 16 vCPUs (AMD EPYC).", "rev-vdW-DF2 force constants of an adsorbate by finite differences in our DFT code (111 atoms): 173 s on 16 vCPUs (AMD EPYC)."]}